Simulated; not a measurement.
{"formula": "Cu2MnSnTe2Se2", "space_group": "C2", "property": "effective masses", "method": {"name": "r²SCAN+rVV10 without spin–orbit coupling or phonons, as the bare bands' conductivity masses, averaged over each edge's carriers at 300 K", "program": "The DFT code and BoltzTraP2 26.3.1", "known_error": "We have no test on magnets, whose masses depend strongly on the functional."}, "notes": ["A carrier's mass is the harmonic mean over directions.", "The distance to the next band is the least at one k-point, among the states within 0.1 eV of the edge.", "Spin–orbit coupling on its heavy atoms can change the masses markedly.", "The moments are held in their order, which a real crystal may have lost at 300 K. Another order, even of nearly the same energy, can halve or double a heavy mass.", "The remaining notes are on the crystal's structure and ground state.", "r²SCAN+rVV10 can choose the wrong magnetic order, or give one to a crystal that really has none."], "caution": "Some of these results are doubtful; see the notes after them.", "structure": {"cell": {"a": 13.155, "b": 5.941, "c": 5.935, "beta": 116.25}, "sites": [["Cu", "4c", 0.2499, 0, 0.2749], ["Mn", "2a", 0, 0.4722, 0], ["Sn", "2b", 0, 0.0193, 0.5], ["Te", "4c", 0.1394, 0.7454, 0.8947], ["Se", "4c", 0.136, 0.2555, 0.3815]], "relaxed_in": "r²SCAN+rVV10", "starting_structure": "a calculated one from the Open Quantum Materials Database"}, "values": {"electron_mass_mₑ": 0.13, "electron_masses_by_direction_mₑ": {"at 16° from a": 0.088, "along b": 0.15, "at 16° from the normal to the ab plane": 0.19}, "electron_density_of_states_mass_mₑ": 0.11, "effective_density_of_conduction_states_at_300_K_per_cm3": 9.3e+17, "distance_to_the_next_conduction_band_of_its_spin_eV": 1.0, "hole_mass_mₑ": 0.59, "hole_masses_by_direction_mₑ": {"at 11° from a": 0.29, "along b": 0.74, "at 11° from the normal to the ab plane": 3.5}, "hole_density_of_states_mass_mₑ": 0.92, "effective_density_of_valence_states_at_300_K_per_cm3": 2.2e+19, "distance_to_the_next_valence_band_of_its_spin_eV": 0.03}, "ground_state": {"method": "r²SCAN+rVV10", "program": "dft", "energy_above_hull_meV_per_atom": 54, "magnetic_order": "antiferromagnetic"}, "notes_on_the_results": {"notes": ["The gap of these bands, 0.21 eV, is well under HSE06's, 0.81, but HSE06 can overstate the gaps of such compounds, so either may be the nearer.", "The real crystal may be a metal, without these band edges.", "The magnetic cell is twice as large as the crystal's primitive cell. That folds the bands, so the next band can be the same one, brought from another wavevector.", "The remaining notes are on the crystal's structure and ground state.", "The ground state's band edges weren't searched for again with spin–orbit coupling, so its gap with that may be too wide.", "Calculated moments can open a gap as narrow as this crystal's in one that is really a metal, as r²SCAN's do in TaSe₂, though a real gap may also be wider."]}, "run_times": {"this_property": ["r²SCAN+rVV10 single point with band energies, 6 runs (16 atoms, 240 k-points, spin-polarised): from 1.8 min (bands at 46 k-points) to 5.2 min (bands at 262 k-points) on 16 vCPUs (AMD EPYC), summing to 24 min.", "BoltzTraP2, band interpolation and Boltzmann transport (16 atoms, 8 bands, 793 irreducible k-points): 33 s on 4 vCPUs (AMD EPYC).", "Together these used 6.4 vCPU-hours."]}}